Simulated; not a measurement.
{"series": "Permittivity and gap: Ruddlesden–Popper Sr₃Ti₂O₇ with 2 La for Sr and 2 M for Ti in 2 formula units, in the lowest arrangement found, stress-free", "what_changes": "M", "about": "These values are gathered from the members' own records, and the series may have further members that aren't given here. A pair of members is compared in the methods that have both. The methods disagree on it if two put it in opposite orders, each by more than any stated margin, and it's otherwise too close to tell if one is within that margin. Signs are counted likewise. A percentage is null where the mean size is within the margin. Agreement between methods doesn't show that they're right.", "quantities": [{"quantity": "1000 over the mean static permittivity", "methods_and_checks": ["DFT in VASP at 0 K, in small ordered cells, from structures that the learned potential PET-MAD proposed. Each functional has its own relaxations. A ferroelectric cell's permittivity is that of one frozen domain. So a dopant or strain that makes it more polar can lower it here, and yet raise it at room temperature, by bringing the Curie point nearer. No such permittivity has a check against measurements. Of the checks against measurements that bear on such cells, r²SCAN+rVV10 passed 2 and missed 3, as the members' records say. It missed the check of changes with doping and alloying. A doped cell is one arrangement in one shape of cell, either of which can decide the sign of a change."], "members": [{"member": "Al", "note": "As the cell repeats, its added La and Al atoms form endless sheets of sites under 4 Å apart. Its own record lists a doubt.", "r²SCAN+rVV10": 37.3, "PBEsol": 33.1, "LDA": 36.5}, {"member": "Sc", "note": "As the cell repeats, its added La and Sc atoms form endless rows of sites under 4 Å apart. Its own record lists a doubt.", "r²SCAN+rVV10": 22.0, "PBEsol": 28.3, "LDA": 30.6}], "agreement": {"margin": 0.5, "all methods": {"on_each_member's_sign": {"agree": 2, "disagree": 0}, "on_each_pair's_order": {"agree": 1, "disagree": 0}}, "PBEsol against r²SCAN+rVV10": {"on_each_member's_sign": {"agree": 2, "disagree": 0}, "on_each_pair's_order": {"agree": 1, "disagree": 0}, "mean_difference": 1.05, "mean_absolute_difference_as_percent_of_the_mean_size": 17.7, "mean_absolute_difference_in_changes_between_members_as_percent_of_their_mean_size": 68.6}, "LDA against r²SCAN+rVV10": {"on_each_member's_sign": {"agree": 2, "disagree": 0}, "on_each_pair's_order": {"agree": 1, "disagree": 0}, "mean_difference": 3.9, "mean_absolute_difference_as_percent_of_the_mean_size": 15.9, "mean_absolute_difference_in_changes_between_members_as_percent_of_their_mean_size": 61.4}}}, {"quantity": "the permittivity between fields of ±1 MV/cm along the most polarisable axis", "methods_and_checks": ["DFT in VASP at 0 K, in small ordered cells, from structures that the learned potential PET-MAD proposed. Each functional has its own relaxations. Of the checks against measurements that bear on such cells, r²SCAN+rVV10 passed none and missed 1, as the members' records say. A doped cell is one arrangement in one shape of cell, either of which can decide the sign of a change."], "members": [{"member": "Al", "note": "As the cell repeats, its added La and Al atoms form endless sheets of sites under 4 Å apart. Its own record lists a doubt.", "r²SCAN+rVV10": 30.9, "PBEsol": 35.4, "LDA": 31.8}, {"member": "Sc", "note": "As the cell repeats, its added La and Sc atoms form endless rows of sites under 4 Å apart. Its own record lists a doubt.", "r²SCAN+rVV10": 57.9, "PBEsol": 40.7, "LDA": 37.5}], "agreement": {"margin": 1.1, "all methods": {"on_each_member's_sign": {"agree": 2, "disagree": 0}, "on_each_pair's_order": {"agree": 1, "disagree": 0}}, "PBEsol against r²SCAN+rVV10": {"on_each_member's_sign": {"agree": 2, "disagree": 0}, "on_each_pair's_order": {"agree": 1, "disagree": 0}, "mean_difference": -6.35, "mean_absolute_difference_as_percent_of_the_mean_size": 24.4, "mean_absolute_difference_in_changes_between_members_as_percent_of_their_mean_size": 80.4}, "LDA against r²SCAN+rVV10": {"on_each_member's_sign": {"agree": 2, "disagree": 0}, "on_each_pair's_order": {"agree": 1, "disagree": 0}, "mean_difference": -9.75, "mean_absolute_difference_as_percent_of_the_mean_size": 24.0, "mean_absolute_difference_in_changes_between_members_as_percent_of_their_mean_size": 78.9}}}, {"quantity": "the gap, in eV", "methods_and_checks": ["DFT in VASP at 0 K, in small ordered cells, from structures that the learned potential PET-MAD proposed. Each functional has its own relaxations, but for the hybrids and any G₀W₀, which are on the r²SCAN+rVV10 structures. Of the checks against measurements that bear on such cells, HSE06 passed 1 and missed none, as the members' records say. A doped cell is one arrangement in one shape of cell, either of which can decide the sign of a change."], "members": [{"member": "Al", "note": "As the cell repeats, its added La and Al atoms form endless sheets of sites under 4 Å apart. Its own record lists a doubt.", "r²SCAN+rVV10": 3.37, "PBEsol": 2.98, "LDA": 2.99, "HSE06": 4.61, "dielectric-dependent hybrid": 4.96}, {"member": "Sc", "note": "As the cell repeats, its added La and Sc atoms form endless rows of sites under 4 Å apart. Its own record lists a doubt.", "r²SCAN+rVV10": 3.41, "PBEsol": 2.92, "LDA": 2.92, "HSE06": 4.62, "dielectric-dependent hybrid": 4.88}], "agreement": {"margin": 0.02, "all methods": {"on_each_member's_sign": {"agree": 2, "disagree": 0}, "on_each_pair's_order": {"agree": 0, "disagree": 1}}, "PBEsol against r²SCAN+rVV10": {"on_each_member's_sign": {"agree": 2, "disagree": 0}, "on_each_pair's_order": {"agree": 0, "disagree": 1}, "mean_difference": -0.44, "mean_absolute_difference_as_percent_of_the_mean_size": 13.0, "mean_absolute_difference_in_changes_between_members_as_percent_of_their_mean_size": 250.0}, "LDA against r²SCAN+rVV10": {"on_each_member's_sign": {"agree": 2, "disagree": 0}, "on_each_pair's_order": {"agree": 0, "disagree": 1}, "mean_difference": -0.435, "mean_absolute_difference_as_percent_of_the_mean_size": 12.8, "mean_absolute_difference_in_changes_between_members_as_percent_of_their_mean_size": 275.0}, "HSE06 against r²SCAN+rVV10": {"on_each_member's_sign": {"agree": 2, "disagree": 0}, "on_each_pair's_order": {"agree": 0, "disagree": 0, "too_close_to_tell": 1}, "mean_difference": 1.23, "mean_absolute_difference_as_percent_of_the_mean_size": 36.1, "mean_absolute_difference_in_changes_between_members_as_percent_of_their_mean_size": 75.0}, "dielectric-dependent hybrid against r²SCAN+rVV10": {"on_each_member's_sign": {"agree": 2, "disagree": 0}, "on_each_pair's_order": {"agree": 0, "disagree": 1}, "mean_difference": 1.53, "mean_absolute_difference_as_percent_of_the_mean_size": 45.1, "mean_absolute_difference_in_changes_between_members_as_percent_of_their_mean_size": 300.0}}}]}